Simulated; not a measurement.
{"formula": "LiPd2Ge", "space_group": "Fm-3m", "property": "plasma frequency and Fermi velocity", "method": {"name": "r²SCAN", "program": "The DFT code and BoltzTraP2 26.3.1", "known_error": "In our tests on 28 metals, its plasma frequencies missed the measured ones by 13% in the median and were mostly too high, most of all in the magnets Fe and FeSn, at 1.7 and 2.6 times the measured."}, "notes": ["BoltzTraP2 interpolated the bands from 145 irreducible k-points. The sums over the Fermi surface are at 300 K, without spin–orbit coupling. The plasma frequency is Drude's, unscreened. All electrons are taken to have one mean free path λ, which isn't calculated. Correlations that make electrons heavier are left out."], "structure": {"cell": {"a": 6.025}, "sites": [["Li", "4a", 0, 0, 0], ["Pd", "8c", 0.25, 0.25, 0.25], ["Ge", "4b", 0.5, 0.5, 0.5]], "relaxed_in": "r²SCAN", "starting_structure": "a calculated one from the Materials Project"}, "values": {"plasma_frequency_eV": 7.23, "rms_fermi_velocity_1e5_m_per_s": 8.17, "resistivity_times_mean_free_path_1e-16_ohm_m2": 7.87}, "ground_state": {"method": "r²SCAN", "program": "dft", "energy_above_hull_meV_per_atom": 0, "magnetic_order": "none"}, "notes_on_the_results": {"notes": ["On their own k-mesh, these sums have 0.41 states per eV and atom at the Fermi level."]}, "run_times": {"this_property": ["r²SCAN single point with band energies, 3 runs (4 atoms, 9×9×9 k-mesh): from 5 s (bands at 56 k-points) to 9 s (bands at 320 k-points) on 4 vCPUs (AMD EPYC), summing to 20 s.", "BoltzTraP2, band interpolation and Boltzmann transport, 2 runs (4 atoms, 3 bands): 9 s (56 irreducible k-points) and 9 s (145 irreducible k-points) on 4 vCPUs (AMD EPYC).", "Together these used 2.5 vCPU-minutes."]}}